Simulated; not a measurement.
{"formula": "Ba2YCu3O7", "space_group": "Pmmm", "property": "sound speeds, the Debye temperature, and rough estimates of the thermal conductivity", "method": {"name": "Christoffel's equation for sound, starting from the crystal as relaxed in r²SCAN+D4", "program": "dft", "run_in": "r²SCAN+D4", "by_quantity": ["Debye temperature, longitudinal speed of sound, transverse speed of sound: r²SCAN+D4, from the elastic constants"], "in_general": "The elastic constants, from strained cells in the ground state's own method, give the speeds and the Debye temperature. Cahill's model gives the conductivity of a glass, and Slack's formula a rough one for the crystal, with no scattering calculated and the anharmonicity guessed from Poisson's ratio. In our test on 51 measured crystals, with r²SCAN's elastic constants, Slack's was typically off by a factor of 2.6, either way. The ground state's own program gives the stresses. Our own scripts fit the elastic constants to them, and apply the published formulas.", "caveats": ["The ground state's runs didn't search the filling of the open d or f shell, so a state of lower energy, perhaps with a gap, may have been missed."]}, "values": {"longitudinal_sound_speed_of_a_polycrystal_in_km/s": 5.82, "shear_sound_speed_of_a_polycrystal_in_km/s": 3.21, "Debye_mean_of_the_sound_speeds_in_km/s": 3.54, "highest_sound_speed_in_any_direction_in_km/s": 6.74, "lowest_sound_speed_in_any_direction_in_km/s": 2.74, "acoustic_impedance_of_a_polycrystal_in_MRayl": 37.7, "Debye_temperature_from_the_elastic_constants_in_K": 447, "least_lattice_thermal_conductivity_at_300_K_by_Cahill's_model_in_W/(m_K)": 1.06, "lattice_thermal_conductivity_at_300_K_by_Slack's_formula_in_W/(m_K)": null}, "structure": {"cell": {"a": 3.81, "b": 3.862, "c": 11.59}, "sites": [["Ba", "2q", 0, 0, 0.318], ["Y", "1a", 0, 0, 0], ["Cu", "1h", 0.5, 0.5, 0.5], ["Cu", "2t", 0.5, 0.5, 0.1457], ["O", "1d", 0.5, 0, 0.5], ["O", "2r", 0, 0.5, 0.1223], ["O", "2s", 0.5, 0, 0.1226], ["O", "2t", 0.5, 0.5, 0.3406]], "relaxed_in": "r²SCAN+D4", "starting_structure": "a measured one from the Crystallography Open Database"}, "notes_on_the_results": {"notes": ["Sound, from the elastic constants by the DFT code's r²SCAN+D4: in a polycrystal 5.82 km/s lengthwise and 3.21 in shear, from a bulk modulus of 130 GPa, a shear modulus of 67.0 GPa and a density of 6.49 g/cm³. Its acoustic impedance is 37.7 MRayl.", "The three waves' speeds in km/s are 6.13, 3.90 and 2.74 along a; 6.49, 3.90 and 3.02 along b; 5.14, 3.02 and 2.74 along c. Over all directions they range from 2.74 to 6.74.", "Debye temperature: 447 K, from a mean speed of 3.54 km/s, which is over the single crystal's directions and weights the slowest waves most.", "Cahill's model gives 1.06 W/(m K) at 300 K for the conductivity that its lattice would have as a glass, which is roughly the least that it could have.", "In r²SCAN+D4 it is a metal, whose electrons carry and scatter heat, so Slack's estimate is left out.", "A scan of these strained cells with the program dftd4 found no sharp step in D4."]}, "run_times": {"this_calculation": ["r²SCAN+D4 relaxation in a fixed cell for the elastic constants, 7 runs (26 atoms, 10×10×10 k-mesh, spin-polarised): from 9.0 min (4 steps) to 43 min (7 steps) on 16 vCPUs, summing to 2.7 h.", "dftd4, D4 dispersion coefficients under strain (26 atoms): 2 s on 4 vCPUs (AMD EPYC).", "Together these used 43 vCPU-hours."]}}